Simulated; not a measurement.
{"formula": "BaZn(CO3)F2", "space_group": "P6_3/m", "property": "lattice thermal conductivity", "of": {"temperature_K": 300}, "method": {"name": "the phonons' Boltzmann equation with three-phonon, four-phonon and isotope scattering, and wave-like tunnelling between branches, on forces from r²SCAN", "program": "The DFT code, phono3py 4.13 and FourPhonon 1.3, with our own scripts for the force constants", "known_error": "In our test of r²SCAN near 300 K on 7 crystals with such strongly damped phonons, it was typically a factor of 1.4 from the measured value, and mostly too low."}, "notes": ["The conductivity is a mean over directions, for the perfect lattice as it is at 0 K, whether or not that survives to this temperature.", "The force constants were fitted to the forces in 84 randomly displaced supercells, with Born charges found by perturbation theory with r²SCAN.", "The strongest bonds set the cubic forces' share, which says little of a loosely held atom.", "The carriers' medians are weighted by the heat that each mode carries, and that of the free path needn't be the product of the other two. These medians follow whichever modes still carry the heat, so more scattering can raise them.", "Branches are counted from the lowest at each wavevector.", "The phonons' mesh has 405 wavevectors, and a listed mode's share of the heat is that of all its equivalent wavevectors together. The modes nearest Γ also stand for the longer waves that the mesh misses, so their shares, and those of the lowest frequencies, depend on the mesh.", "Tunnelling between branches is in the conductivity, and is left out of the shares of the heat and of the medians.", "The grains' walls are taken to scatter every phonon.", "Wavevectors q are in the reciprocal axes of the conventional cell.", "The remaining notes are on the crystal's structure and ground state.", "The gap in r²SCAN is typically 20 to 30% too narrow, by our tests."], "caution": "Some of these results are doubtful; see the notes after them.", "structure": {"cell": {"a": 4.853, "c": 9.812}, "sites": [["Ba", "2b", 0, 0, 0], ["Zn", "2c", "1/3", "2/3", 0.25], ["C", "2d", "2/3", "1/3", 0.25], ["O", "6h", 0.3777, 0.1036, 0.25], ["F", "4f", "1/3", "2/3", 0.0456]], "relaxed_in": "r²SCAN", "starting_structure": "a measured one from the Crystallography Open Database"}, "values": {"conductivity_W_per_m_K": 1.9, "conductivity_by_axis_W_per_m_K": {"a": 1.8, "b": 1.8, "c": 2.0}, "isotopically_pure_conductivity_W_per_m_K": 1.9, "conductivity_in_100_nm_grains_W_per_m_K": 1.6, "frequency_below_which_heat_is_carried_in_100_nm_grains_cm-1": {"50%": 60, "90%": 277}, "percent_of_heat_by_the_lowest_three_branches_in_100_nm_grains": 54, "lattice_thermal_diffusivity_mm2_per_s": 0.77, "isochoric_heat_capacity_MJ_per_m3_K": 2.44, "heat_carriers": {"median_free_path_nm": 12, "median_speed_km_per_s": 2.4, "median_lifetime_ps": 4.3, "percent_of_heat_capacity_that_carries_half_the_heat": 0.95}, "frequency_below_which_heat_is_carried_cm-1": {"50%": 52, "90%": 244}, "percent_of_heat_by_frequency_cm-1": {"0 to 50": 45, "50 to 100": 33, "100 to 150": 7, "150 to 200": 2, "200 to 250": 3, "250 to 300": 4, "300 to 350": 3, "over 350": 3}, "percent_of_heat_by_branch": {"1": 26, "2": 19, "3": 16, "4": 3, "5": 10, "6": 3, "7 to 48": 22}, "modes_that_carry_the_most_heat": [{"branch": 1, "at": "q = (1/9, 0, 0)", "equivalent_wavevectors": 6, "frequency_cm-1": 23, "speed_km_per_s": 2.5, "lifetime_ps": 24, "percent_of_heat": 5.9}, {"branch": 3, "at": "q = (1/9, 0, 1/5)", "equivalent_wavevectors": 12, "frequency_cm-1": 52, "speed_km_per_s": 4.4, "lifetime_ps": 4.4, "percent_of_heat": 5.1}, {"branch": 3, "at": "q = (1/9, 0, 0)", "equivalent_wavevectors": 6, "frequency_cm-1": 46, "speed_km_per_s": 4.7, "lifetime_ps": 5.8, "percent_of_heat": 4.9}, {"branch": 1, "at": "q = (1/9, 0, 1/5)", "equivalent_wavevectors": 12, "frequency_cm-1": 28, "speed_km_per_s": 2.4, "lifetime_ps": 13, "percent_of_heat": 4.3}, {"branch": 1, "at": "q = (0, 0, 1/5)", "equivalent_wavevectors": 2, "frequency_cm-1": 18, "speed_km_per_s": 2.6, "lifetime_ps": 55, "percent_of_heat": 3.6}, {"branch": 2, "at": "q = (0, 0, 1/5)", "equivalent_wavevectors": 2, "frequency_cm-1": 18, "speed_km_per_s": 2.6, "lifetime_ps": 55, "percent_of_heat": 3.6}, {"branch": 2, "at": "q = (1/9, 0, 1/5)", "equivalent_wavevectors": 12, "frequency_cm-1": 29, "speed_km_per_s": 2.5, "lifetime_ps": 9.0, "percent_of_heat": 3.5}, {"branch": 3, "at": "q = (0, 0, 1/5)", "equivalent_wavevectors": 2, "frequency_cm-1": 27, "speed_km_per_s": 3.9, "lifetime_ps": 22, "percent_of_heat": 3.4}], "heat_capacity_weighted_anharmonic_linewidth_percent_of_frequency": 4.2, "cubic_forces_at_classical_thermal_displacements_percent_of_harmonic": 15, "four_phonon_percent_of_heat_carrying_phonons_scattering": 11, "tunnelling_percent_of_conductivity": 15}, "ground_state": {"method": "r²SCAN", "program": "dft", "energy_above_hull_meV_per_atom": 0, "magnetic_order": "none"}, "notes_on_the_results": {"notes": ["The conductivity would be 12% higher without four-phonon scattering, and unchanged in the relaxation-time approximation.", "Our own correction for the longest sound waves, which phono3py's mesh samples poorly, gives 13% of the conductivity.", "Tunnelling isn't calculated again for the mean values without four-phonon scattering, with one isotope of each element and in grains, but is held at 0.29 W/(m K).", "By the fitted force constants, the lowest optical mode at Γ is 69 cm⁻¹, moving the atoms mostly perpendicular to c, with 94% of its kinetic energy on Ba; and the lowest mode of the waves that double the cell, at A, is 43 cm⁻¹, moving the atoms mostly perpendicular to c, with 54% of its kinetic energy on Ba, 19% on Zn, 13% on O and 10% on F.", "At 300 K its phonons are strongly damped. Heat then also shifts their frequencies, which is left out, and can change the value by a third or more.", "A separate calculation of its harmonic spectrum, by frozen waves, found no imaginary mode at its own wavevectors."]}, "run_times": {"this_property": ["Drawing of randomly displaced supercells: 2 s on 4 vCPUs (Intel Xeon).", "r²SCAN single point, 72 runs: from 8 s (64 atoms, 6 k-points) to 21 s (80 atoms, 6 k-points) on 16 vCPUs, summing to 14 min.", "r²SCAN single point, 16 runs (48 atoms): from 16 s (6 k-points) to 22 s (2×2×2 k-mesh) on 4 vCPUs (AMD EPYC), summing to 5.2 min.", "r²SCAN DFPT permittivity and Born charges with their ground state (16 atoms, 75 k-points, further k-points of its own for the field's response): 8 s on 16 vCPUs (AMD EPYC).", "phono3py and FourPhonon, phonon Boltzmann transport with three-phonon scattering and randomly sampled four-phonon processes, after a fit of force constants to given forces (16 atoms, 405 three-phonon q-points): 2.8 min on 16 vCPUs (Intel Xeon).", "Together these used 4.9 vCPU-hours."]}}